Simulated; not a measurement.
{"formula": "C4H8Li2N8O10", "space_group": "P-1", "property": "effective masses", "method": {"name": "r²SCAN+rVV10 without spin–orbit coupling or phonons, as the bare bands' conductivity masses, averaged over each edge's carriers at 300 K", "program": "The DFT code and BoltzTraP2 26.3.1"}, "notes": ["A carrier's mass is the harmonic mean over directions.", "The distance to the next band is the least at one k-point, among the states within 0.1 eV of the edge.", "A density-of-states mass gives the effective density of states at 300 K, and can lie under the conductivity mass where a band isn't parabolic.", "Values are capped at 50 mₑ. A heavier mass is only rough, and the interpolation's noise can make it far too light.", "Coordinates of k are in the reciprocal axes of the conventional cell.", "The remaining notes are on the crystal's structure and ground state.", "The gap in r²SCAN+rVV10 is typically 20 to 30% too narrow, by our tests."], "caution": "Some of these results are doubtful; see the notes after them.", "values": {"electron_mass_mₑ": 7.2, "electron_masses_by_direction_mₑ": {"along a": 2.4, "at 2° from b": "over 50", "normal to the ab plane": "over 50"}, "electron_density_of_states_mass_mₑ": 9.6, "effective_density_of_conduction_states_at_300_K_per_cm3": 7.4e+20, "conduction_bottom_at": "zone-boundary point k = (0, 0, 0.5)", "distance_to_the_next_conduction_band_eV": 0.35, "hole_mass_mₑ": 7.5, "hole_masses_by_direction_mₑ": {"at 5° from b": 3.9, "at 4° from a": 10, "at 2° from the normal to the ab plane": 22}, "hole_density_of_states_mass_mₑ": 5.9, "effective_density_of_valence_states_at_300_K_per_cm3": 3.6e+20, "valence_top_at": "zone-boundary point k = (0.5, −0.5, 0)", "distance_to_the_next_valence_band_eV": 0.27}, "structure": {"cell": {"a": 3.38, "b": 7.111, "c": 12.326, "alpha": 81.39, "beta": 84.36, "gamma": 91.46}, "sites": [["Li", "2i", 0.0335, 0.0647, 0.2061], ["C", "2i", 0.0349, 0.4061, 0.5278], ["C", "2i", 0.0697, 0.6731, 0.3578], ["O", "2i", 0.0291, 0.1907, 0.0546], ["O", "2i", 0.2256, 0.1208, 0.5552], ["O", "2i", 0.2878, 0.824, 0.1504], ["O", "2i", 0.4687, 0.4458, 0.8796], ["O", "2i", 0.4784, 0.8055, 0.7502], ["N", "2i", 0.0501, 0.1507, 0.6567], ["N", "2i", 0.2122, 0.2767, 0.4776], ["N", "2i", 0.2582, 0.5693, 0.2864], ["N", "2i", 0.3565, 0.6541, 0.1846], ["H", "2i", 0.1367, 0.8475, -0.0012], ["H", "2i", 0.2071, 0.2897, 0.0114], ["H", "2i", 0.4436, 0.2322, 0.3212], ["H", "2i", 0.4477, 0.6841, 0.8003]], "relaxed_in": "r²SCAN+rVV10", "starting_structure": "a calculated one from the Materials Cloud three-dimensional crystals database, as copied in the data set Massive Atomic Diversity"}, "ground_state": {"method": "r²SCAN+rVV10", "program": "dft", "energy_above_hull_meV_per_atom": 493, "magnetic_order": "none"}, "notes_on_the_results": {"notes": ["Electrons, whose edge lies at the zone-boundary point k = (0, 0, 0.5): 2.41 mₑ along a, 370 at 2° from b and over 100000 normal to the ab plane, with a harmonic mean of 7.20. Their density-of-states mass, with all bands and valleys, is 9.58 mₑ. At the edge's own wavevector, the next band lies 0.49 eV higher. Among the states within 0.1 eV of the edge, that vertical distance falls to about 0.35 eV."], "on_the_method": {"known_error": "We have no test on bands as narrow as its electrons' and holes', whose masses depend strongly on the functional, and whose real carriers often hop as small polarons."}}, "run_times": {"this_property": ["r²SCAN+rVV10 single point with band energies, 5 runs (32 atoms, 36 k-points): from 6 s (bands at 1 k-point) to 18 s (bands at 320 k-points) on 16 vCPUs, summing to 62 s.", "BoltzTraP2, band interpolation and Boltzmann transport (32 atoms, 4 bands, 350 irreducible k-points): 3 s on 4 vCPUs (Intel Xeon).", "Together these used 17 vCPU-minutes."]}}